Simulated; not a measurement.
{"formula": "Cs2TlInBr6", "space_group": "P2_1/c", "property": "orbital make-up of the electronic states", "method": {"name": "r²SCAN+rVV10, with Löwdin's projections of the states", "program": "our DFT code", "known_error": "In our tests on 61 crystals, our DFT code and VASP agreed within 0.05 eV on a centre and 1 point on a share nine times in ten, but another choice of orbitals often changes a share by 10 to 60% of itself, and typically moves a centre by 0.1 eV, or by 0.3 for an early metal's d and 0.7 for a metal's p."}, "notes": ["Our DFT code projects the states on free atoms' orbitals, made orthogonal by Löwdin's method, and our own script averages over energy, so counts and shares are approximate.", "A shell's centre is the mean energy of the middle 80% of its filled states, over all its element's atoms, and its marks are the means around their 10% and 90% points. Its count includes its share of the bonds, so a formally empty shell has one too.", "Energies are from the valence-band top, and states are counted down to −17 eV. A shell may have gaps between its marks, so its centre is a mean and needn't be a level. Weight in a distant band can pull a mark far out, and the centre too.", "The shares of the highest filled and the lowest empty state are means over any states that are degenerate with them. Those within 0.3 eV can differ, since a flatter band nearby can outweigh that state.", "The rest of the states lies in shells that aren't named, such as most elements' outer s, or in no orbital, as between the atoms. Most metals' empty p shells aren't projected on, so their neighbours' counts and shares take in part of that weight.", "The empty d shell of Cs isn't projected on, so the other atoms' shares take in part of that weight.", "These states are calculated without spin–orbit coupling, which would split Br 4p, Cs 5p, In 5p and Tl 6p.", "The remaining notes are on the crystal's structure and ground state.", "Without spin–orbit coupling, the gap in r²SCAN+rVV10 of a halide of Tl or Pb is typically about 10% too narrow.", "With spin–orbit coupling a gap in r²SCAN+rVV10 is usually too narrow, so it needn't be nearer the real one than the gap without."], "structure": {"cell": {"a": 7.988, "b": 8.167, "c": 14.08, "beta": 124.93}, "sites": [["Cs", "4e", 0.2664, 0.0528, 0.7508], ["Tl", "2a", 0, 0, 0], ["In", "2d", 0.5, 0, 0.5], ["Br", "4e", 0.2155, -0.0027, 0.27], ["Br", "4e", 0.2544, 0.6841, 0.0297], ["Br", "4e", 0.3399, 0.2263, 0.0235]], "relaxed_in": "r²SCAN+rVV10", "starting_structure": "a calculated one from the Alexandria database"}, "values": {"filled_shells": {"Cs 5p": {"electrons_per_atom": 6.0, "centre_eV": -7.22, "lower_mark_eV": -7.3, "upper_mark_eV": -7.2}, "Tl 6s": {"electrons_per_atom": 1.9, "centre_eV": -3.53, "lower_mark_eV": -5.5, "upper_mark_eV": -0.3}, "Tl 6p": {"electrons_per_atom": 0.9, "centre_eV": null, "lower_mark_eV": null, "upper_mark_eV": -1.6}, "In 5s": {"electrons_per_atom": 0.9, "centre_eV": -6.14, "lower_mark_eV": -13.9, "upper_mark_eV": -4.1}, "In 5p": {"electrons_per_atom": 1.5, "centre_eV": null, "lower_mark_eV": null, "upper_mark_eV": -2.5}, "Br 4p": {"electrons_per_atom": 5.5, "centre_eV": -1.74, "lower_mark_eV": -3.6, "upper_mark_eV": -1.0}}, "shares_within_0.3_eV_of_the_valence_band_top_percent": {"Br 4p": 67, "Tl 6s": 29, "In 5p": 1, "the rest": 2}, "shares_within_0.3_eV_of_the_conduction_band_bottom_percent": {"In 5s": 39, "Br 4p": 28, "Tl 6p": 22, "the rest": 10}, "shares_of_the_highest_filled_state_percent": {"Br 4p": 68, "Tl 6s": 29, "In 5s": 1, "the rest": 2}, "shares_of_the_lowest_empty_state_percent": {"In 5s": 39, "Tl 6p": 26, "Br 4p": 25, "the rest": 10}}, "ground_state": {"method": "r²SCAN+rVV10", "program": "our DFT code", "energy_above_hull_meV_per_atom": 23, "magnetic_order": "none"}, "notes_on_the_results": {"notes": ["Part of Tl 6p lies far down, among the s bands, which pull its lower mark down to −14.3 eV, and can pull its centre too, which comes out at −4.77 eV, so neither is given as a value.", "Part of In 5p lies far down, among the s bands, which pull its lower mark down to −14.2 eV, and can pull its centre too, which comes out at −6.69 eV, so neither is given as a value.", "The highest energy at which Cs 5p holds most of the states is −7.16 eV, and the next band begins 1.05 eV above that."]}, "run_times": {"this_property": ["Our DFT code, r²SCAN+rVV10 single point with density of states (20 atoms, 36 k-points, 245-point k-mesh for the density of states): 96 s on 16 vCPUs (Intel Xeon)."]}}